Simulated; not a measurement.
{"formula": "LiZnSb", "space_group": "F-43m", "property": "lattice thermal conductivity", "of": {"temperature_K": 300}, "method": {"name": "the phonons' Boltzmann equation with three-phonon, four-phonon and isotope scattering, and wave-like tunnelling between branches, on forces from r²SCAN", "program": "The DFT code, phono3py 4.13 and FourPhonon 1.3, with our own scripts for the force constants", "known_error": "In our test of r²SCAN near 300 K on 44 crystals that are bonded in three dimensions, it lay typically 13% above single crystals' measured values and 50% above polycrystals', and one in ten was off by a factor of 2."}, "notes": ["The crystal is taken as perfectly ordered, and any mixing of its elements on one kind of site, as in a solid solution, would usually lower the conductivity, and greatly if their masses differ widely.", "The conductivity is a mean over directions, for the perfect lattice as it is at 0 K, whether or not that survives to this temperature.", "The force constants were fitted to the forces in 78 randomly displaced supercells, with Born charges found by perturbation theory with r²SCAN.", "The strongest bonds set the cubic forces' share, which says little of a loosely held atom.", "The carriers' medians are weighted by the heat that each mode carries, and that of the free path needn't be the product of the other two. These medians follow whichever modes still carry the heat, so more scattering can raise them.", "Branches are counted from the lowest at each wavevector.", "The phonons' mesh has 4,913 wavevectors, and a listed mode's share of the heat is that of all its equivalent wavevectors together. The modes nearest Γ also stand for the longer waves that the mesh misses, so their shares, and those of the lowest frequencies, depend on the mesh.", "Tunnelling between branches is in the conductivity, and is left out of the shares of the heat and of the medians.", "The grains' walls are taken to scatter every phonon.", "Wavevectors q are in the reciprocal axes of the conventional cell.", "The values leave out spin–orbit coupling.", "The remaining notes are on the crystal's structure and ground state.", "The gap in r²SCAN is typically 20 to 30% too narrow, by our tests.", "With spin–orbit coupling a gap in r²SCAN is usually too narrow, so it needn't be nearer the real one than the gap without."], "caution": "The crystal's structure or ground state is in some doubt; see the notes after the results.", "structure": {"cell": {"a": 6.344}, "sites": [["Li", "4a", 0, 0, 0], ["Zn", "4b", 0.5, 0.5, 0.5], ["Sb", "4c", 0.25, 0.25, 0.25]], "relaxed_in": "r²SCAN", "starting_structure": "a calculated one from the Materials Cloud three-dimensional crystals database, as copied in the data set Massive Atomic Diversity"}, "values": {"conductivity_W_per_m_K": 5.7, "isotopically_pure_conductivity_W_per_m_K": 5.8, "conductivity_in_100_nm_grains_W_per_m_K": 4.1, "frequency_below_which_heat_is_carried_in_100_nm_grains_cm-1": {"50%": 59, "90%": 96}, "percent_of_heat_by_the_lowest_three_branches_in_100_nm_grains": 97, "lattice_thermal_diffusivity_mm2_per_s": 3.2, "isochoric_heat_capacity_MJ_per_m3_K": 1.81, "heat_carriers": {"median_free_path_nm": 27, "median_speed_km_per_s": 2.1, "median_lifetime_ps": 12, "percent_of_heat_capacity_that_carries_half_the_heat": 3.2}, "frequency_below_which_heat_is_carried_cm-1": {"50%": 54, "90%": 86}, "percent_of_heat_by_frequency_cm-1": {"0 to 20": 6, "20 to 40": 21, "40 to 60": 33, "60 to 80": 26, "80 to 100": 7, "100 to 120": 4, "over 120": 3}, "percent_of_heat_by_branch": {"1": 27, "2": 39, "3": 31, "4": 1, "5": 1, "6": 1, "7 to 9": 0}, "modes_that_carry_the_most_heat": [{"branch": 3, "at": "q = (2/17, 0, 0)", "equivalent_wavevectors": 6, "frequency_cm-1": 24, "speed_km_per_s": 3.9, "lifetime_ps": 100, "percent_of_heat": 3.7}, {"branch": 3, "at": "q = (1/17, 1/17, 1/17)", "equivalent_wavevectors": 8, "frequency_cm-1": 23, "speed_km_per_s": 4.3, "lifetime_ps": 46, "percent_of_heat": 2.9}, {"branch": 3, "at": "q = (3/17, 1/17, 1/17)", "equivalent_wavevectors": 24, "frequency_cm-1": 41, "speed_km_per_s": 3.9, "lifetime_ps": 26, "percent_of_heat": 2.8}, {"branch": 3, "at": "q = (2/17, 2/17, 0)", "equivalent_wavevectors": 12, "frequency_cm-1": 36, "speed_km_per_s": 3.9, "lifetime_ps": 37, "percent_of_heat": 2.2}, {"branch": 2, "at": "q = (1/17, 1/17, 1/17)", "equivalent_wavevectors": 8, "frequency_cm-1": 12, "speed_km_per_s": 2.2, "lifetime_ps": 100, "percent_of_heat": 1.7}, {"branch": 1, "at": "q = (1/17, 1/17, 1/17)", "equivalent_wavevectors": 8, "frequency_cm-1": 12, "speed_km_per_s": 2.2, "lifetime_ps": 100, "percent_of_heat": 1.7}, {"branch": 1, "at": "q = (2/17, 2/17, 0)", "equivalent_wavevectors": 12, "frequency_cm-1": 19, "speed_km_per_s": 2.0, "lifetime_ps": 96, "percent_of_heat": 1.6}, {"branch": 1, "at": "q = (3/17, 1/17, 1/17)", "equivalent_wavevectors": 24, "frequency_cm-1": 25, "speed_km_per_s": 2.4, "lifetime_ps": 32, "percent_of_heat": 1.3}], "heat_capacity_weighted_anharmonic_linewidth_percent_of_frequency": 1.8, "that_linewidth_without_four_phonon_scattering_percent": 0.8, "cubic_forces_at_classical_thermal_displacements_percent_of_harmonic": 27, "four_phonon_percent_of_heat_carrying_phonons_scattering": 14, "tunnelling_percent_of_conductivity": 1}, "ground_state": {"method": "r²SCAN", "program": "dft", "energy_above_hull_meV_per_atom": 10, "magnetic_order": "none"}, "notes_on_the_results": {"notes": ["The conductivity would be 19% higher without four-phonon scattering, and 2% lower in the relaxation-time approximation.", "Our own correction for the longest sound waves, which phono3py's mesh samples poorly, gives 6% of the conductivity.", "By the fitted force constants, the lowest optical mode at Γ is 151 cm⁻¹, with 66% of its kinetic energy on Zn and 34% on Sb; and the lowest mode of the waves that double the cell, at L, is 41 cm⁻¹, moving the atoms mostly across the wavevector, with 62% of its kinetic energy on Sb and 34% on Zn.", "A separate calculation of its harmonic spectrum, by frozen waves, found no imaginary mode at its own wavevectors.", "The remaining notes are on the crystal's structure and ground state.", "The crystal lies 10 meV per atom above another structure of this formula, one from Alexandria in space group F-43m too but with its atoms arranged differently.", "Another structure of this formula, one from the Materials Project in space group P6_3mc, lies 6 meV per atom below the crystal."]}, "run_times": {"this_property": ["Drawing of randomly displaced supercells: 1 s on 4 vCPUs (AMD EPYC).", "r²SCAN single point, 74 runs: from 12 s (18 atoms, 18 k-points) to 36 s (27 atoms, 16 k-points) on 4 vCPUs (AMD EPYC), summing to 28 min.", "r²SCAN single point, 8 runs (30 atoms): from 12 s (16 k-points) to 22 s (30 k-points) on 16 vCPUs (AMD EPYC), summing to 2.1 min.", "r²SCAN DFPT permittivity and Born charges with their ground state (3 atoms, 7×7×7 k-mesh, 10×10×10 k-mesh for the density and further k-points of its own for the field's response): 22 s on 4 vCPUs (AMD EPYC).", "phono3py and FourPhonon, phonon Boltzmann transport with three-phonon scattering and randomly sampled four-phonon processes, after a fit of force constants to given forces (3 atoms, 4,913 three-phonon q-points): 1.7 min on 16 vCPUs (AMD EPYC).", "Together these used 2.9 vCPU-hours."]}}